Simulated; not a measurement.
{"formula": "In2P2O7", "space_group": "P2_1/c", "property": "band gap", "method": {"name": "HSE06, without phonons or spin–orbit coupling, but for the values that name the coupling", "program": "dft"}, "notes": ["HSE06's band edges were sought on its k-mesh, at points where the ground state's bands lie at or near their edges, and where its own levels pointed to a narrower gap. So a place that symmetry doesn't fix is usually taken from those bands, and is only rough.", "Coordinates of k are in the reciprocal axes of the conventional cell."], "values": {"band_gap_eV": 4.84, "gap_type": "indirect, but nearly direct", "valence_top_at": "zone-boundary point k = (0.5, 0, 0)", "conduction_bottom_at": "near k = (0.5, 0.29, 0)", "least_direct_gap_eV": 4.87, "least_direct_gap_at": "near k = (0.5, 0.22, 0)", "band_gap_with_spin_orbit_eV": 4.82}, "structure": {"cell": {"a": 7.539, "b": 10.484, "c": 8.503, "beta": 106.08}, "sites": [["In", "4e", 0.1678, 0.1802, 0.0634], ["In", "4e", 0.2385, 0.5996, 0.2594], ["P", "4e", 0.1324, 0.5973, 0.8265], ["P", "4e", 0.4378, 0.6372, 0.6902], ["O", "4e", 0.0113, 0.0055, 0.221], ["O", "4e", 0.0743, 0.729, 0.7517], ["O", "4e", 0.1357, 0.5911, 0.0028], ["O", "4e", 0.3144, 0.6069, 0.5213], ["O", "4e", 0.3387, 0.5704, 0.8158], ["O", "4e", 0.3711, 0.0788, 0.77], ["O", "4e", 0.4553, 0.7211, 0.2322]], "relaxed_in": "r²SCAN", "starting_structure": "a measured one from the Crystallography Open Database"}, "ground_state": {"method": "r²SCAN", "program": "dft", "energy_above_hull_meV_per_atom": 40, "band_gap_eV": 4.16, "magnetic_order": "none"}, "notes_on_the_results": {"notes": ["At their nearest, the two edges' k-points lie 0.17 Å⁻¹ apart.", "The gap with spin–orbit coupling is HSE06's, less the 0.02 eV that the coupling takes from the gap in r²SCAN on this structure."], "on_the_method": {"known_error": "In our tests on crystals other than halides to which it gave 4 to 6 eV, HSE06 missed 14 measured band gaps by 0.4 eV on average, nearly always too narrow, and 28 edges of absorption by as much, either way."}}, "run_times": {"this_property": ["HSE06 single point with band energies (44 atoms, 8 k-points, bands at 6 k-points): 53 s on 32 vCPUs (AMD EPYC).", "r²SCAN+SOC single point with band energies (44 atoms, 20 k-points, with a search for the band edges over many further k-points): 53 s on 16 vCPUs (AMD EPYC).", "Together these used 42 vCPU-minutes.", "Of these, the runs added for a study of the band edges with spin–orbit coupling (methods run: r²SCAN+SOC) used 14 vCPU-minutes.", "A calculation may also rest on runs that weren't added for it."]}}